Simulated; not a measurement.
{"capacitor": "A film of polar (Pca2₁) Hf₀.₅Zr₀.₅O₂ (001), 8 cation planes thick, at the polar bulk's lattice, between C-ended TaC(111) electrodes", "model": "It's a periodic stack at 0 K, which starts as one domain with abrupt, coherent interfaces, though the search may move their outermost anions. One slab of the electrode joins the film's top to the next image's bottom, which shorts the capacitor. The cell's area is 79.2 Å², each plane has 6 of the film's cations, and the electrodes are strained onto it. The alloy is one ordered arrangement, with the same composition in every layer, so its gap can differ from a random alloy's. Unless a change is named, the film starts stoichiometric, with each face ending in half of a plane of O, one for each outermost cation. Polarisation is counted from the cubic fluorite's, with every O kept between its two planes of cations.", "method": "Plane-wave PAW DFT in VASP 6.6.1 at 520 eV, with 2 irreducible k-points, Gaussian smearing of 0.15 eV and no spin. For each face the learned potential PET-MAD proposed structures, from a basin-hopping search of the registry and the outermost atoms' places, at one orientation of the electrode. Where it found several low ones, they were ranked by three DFT steps each, in a film of 6 cation planes whose middle was held as in the bulk. The whole stack's atoms and its third cell vector were then relaxed in r²SCAN+rVV10, with PET-MAD proposing the steps. Every other method is a single point on that structure. A barrier is the distance from the Fermi level to the film's band edge, extrapolated to its outermost cations along the straight line of the electrostatic potential at its middle's atoms, whose slope is the field. In a polar (001) fluorite that line is fitted with a tail from each face, which falls to 31% a plane, so its field is the one that the middle would have without the faces' distortions. r²SCAN+rVV10's edges are those of a crystal that repeats the film's middle, on a Γ-centred mesh and without spin–orbit coupling. Each other method's edges are those, moved by its difference from r²SCAN+rVV10 in the bulk. r²SCAN+rVV10, PBEsol, LDA and RPBE, whose gaps are too small, are each self-consistent in the whole stack, as is TASK, whose gap is wider. The values with HSE06's edges keep r²SCAN+rVV10's potential and Fermi level in the stack. The polarisation is the Berry phase of the crystal that repeats the middle, and the displacement field adds the electrons' response to the film's field, by PBEsol's optical permittivity. A layer's offset is null where it lacks a fifth or more of the bulk's anions. A contact is a pair within 1.2 times the sum of its covalent radii, and isn't a bond where anions lie between two metals.", "known_errors": "These ideal interfaces miss our marks against measured ones, which are rough, oxidised and full of defects. Our 52 barriers with HSE06's edges are a mean of 0.6 eV (28%) off, counting three that we couldn't calculate as wholly wrong, and their changes between electrodes 0.47 eV (94%), with 71% of signs right. In GaN the Fermi level always came out too near the valence band, by up to 1.2 eV. In our own tests, HSE06 in the whole stack differed from its edges alone by a mean of 0.15 eV, and by up to 0.7 (25%). An electrode twice as thick moved two stacks' barriers by up to 0.07 eV (3%), and Quantum ESPRESSO matched VASP's PBEsol barriers to a mean of 0.01 eV (under 1%). The barriers' changes on switching also miss our mark. Eight are a mean of 0.7 eV (130%) from measured ones, which is worse than guessing no change. SrRuO₃'s screening length on BaTiO₃ is 2.1 and 3.4 times two measured ones. An electrode twice as thick moved two stacks' changes by 0.05 eV (14 and 10%). Faces of nearly the same energy can have very different barriers, and the search can miss a lower one. Between HfO₂, Hf₀.₅Zr₀.₅O₂ and ZrO₂ on one electrode, beyond the usual shift between those films, 30% of the barriers differed by over 0.25 eV (14% of their mean), and the worst by 2.5 eV, which can reverse the change on switching. So such a difference may come from the face that was found, and not from the film or electrode.", "numerical_checks": "The relaxation took 9 DFT points, and left a largest force of 0.030 eV/Å. With the faces' tails fitted, r²SCAN+rVV10's voltage across the film, as the top's barrier less the bottom's, is 0.54 V, where a plain line gives 0.18. A single point with spin ended with no moment over 0.05 µB. A finer k-mesh moves PBEsol's barriers by up to 0.012 eV (0.3% of its gap), and the voltage across the film from 0.546 to 0.548 V (by 0%).", "doubts": ["Some of these results are doubtful; see the notes after them."], "the_film's_bulk": {"lattice": "stress-free", "atoms_in_its_cell": 12, "that_cell's_r²SCAN+rVV10_edges_A": [5.245, 5.035, 5.057], "angles_deg": [90.0, 90.0, 90.0], "gaps_eV": {"r²SCAN+rVV10": 4.59, "PBEsol": 4.03, "LDA": 3.97, "RPBE": 4.14, "TASK": 5.33, "HSE06": 5.75}, "the_polar_phase's_r²SCAN+rVV10_polarisation_across_the_film_uC_per_cm2": 54.7, "its_PBEsol_optical_permittivity": 5.22}, "the_electrodes": {"crystal": "rock-salt TaC", "face": "C-ended TaC(111)", "r²SCAN+rVV10_bulk_a_b_c_A": [4.454, 4.454, 4.454], "principal_strains_to_fit_the_film_percent": [-3.8, -4.1], "atomic_planes": 7, "atoms_in_its_first_plane": {"C": 10}}, "polarised_upwards": {"between_the_outermost_cation_planes_A": 17.54, "r²SCAN+rVV10_in_the_middle": {"upward_polarisation_of_its_structure_at_no_field_uC_per_cm2": 60.4, "upward_displacement_field_uC_per_cm2": 61.8, "strain_across_the_film_percent": -0.6}, "r²SCAN+rVV10_cation_planes_from_the_bottom": {"height_A": [0.0, 2.53, 5.06, 7.58, 10.1, 12.6, 15.08, 17.54], "cations'_offset_above_their_layer's_anions_A": [null, 0.3, 0.32, 0.32, 0.33, 0.33, 0.33, null], "that_offset_in_the_bulk_A": [0.29, 0.29, 0.29, 0.29, 0.29, 0.29, 0.29, 0.29], "states_at_the_Fermi_level_per_eV_and_cation": [0.036, 0.0019, 0.00013, 8.1e-06, 1.3e-05, 0.00017, 0.0027, 0.034], "cations'_mean_Bader_charge_e": [2.57, 2.67, 2.67, 2.67, 2.67, 2.67, 2.66, 2.47]}, "r²SCAN+rVV10_structure": {"formula": "O96Hf24Zr24C40Ta30", "cell_A": [[5.245, 0.0, 0.0], [0.005, 15.105, 0.0], [-0.778, 2.489, 29.318]], "only_these_atoms_are_printed": "those from 0.7 Å inside the outermost cations' planes to 3.7 Å outside"}}, "notes_on_the_results": {"doubts": ["In this stack, the bottom electrode's plane 1, counted from the film, rearranged, with atoms 1.3 Å (rms) from its crystal's sites.", "In this stack, the top electrode's plane 1, counted from the film, rearranged, with atoms 1.0 Å (rms) from its crystal's sites.", "In this stack, the bottom face reacted in the search and isn't abrupt, as the electrode took 2 of the film's O in each cell, against 6 of its cations in a plane.", "In this stack, the top face reacted in the search and isn't abrupt, as the electrode took 2 of the film's O in each cell, against 6 of its cations in a plane."]}, "run_times": ["r²SCAN+rVV10 relaxation of the film's bulk crystal in VASP (12 atoms): 974 s on 32 vCPUs (AMD EPYC).", "r²SCAN+rVV10, PBEsol, LDA, RPBE, TASK band edges of the film's bulk crystal in VASP (12 atoms): 110 s on 32 vCPUs (AMD EPYC).", "HSE06 band edges of the film's bulk crystal in VASP (12 atoms): 2,856 s on 32 vCPUs (AMD EPYC).", "r²SCAN+rVV10 Berry phases and PBEsol optical permittivity of the film's bulk crystal in VASP (12 atoms): 1,084 s on 32 vCPUs (AMD EPYC).", "r²SCAN+rVV10 relaxation of an electrode's bulk crystal in VASP (8 atoms): 668 s on 16 vCPUs (AMD EPYC).", "search for an interface's structure with the learned potential PET-MAD, 2 runs (142 atoms): 497 to 780 s each on 32 vCPUs (Intel Xeon).", "first relaxation of a capacitor with the learned potential PET-MAD, 8 runs (178 to 214 atoms): 23 to 38 s each on 8 vCPUs (AMD EPYC).", "r²SCAN+rVV10 relaxation of a capacitor in VASP, with steps from PET-MAD, 9 runs (178 to 214 atoms): 1,822 to 6,600 s each on 32 vCPUs (AMD EPYC, Intel Xeon).", "r²SCAN+rVV10 single point of a capacitor in VASP, with Bader charges by critic2 (214 atoms): 1,616 s on 32 vCPUs (AMD EPYC).", "PBEsol, LDA, RPBE single points of a capacitor in VASP (214 atoms): 1,695 s on 32 vCPUs (AMD EPYC).", "PBEsol single point of a capacitor in VASP (214 atoms): 1,870 s on 32 vCPUs (AMD EPYC).", "r²SCAN+rVV10 single point of a capacitor with spin in VASP (214 atoms): 3,750 s on 32 vCPUs (AMD EPYC).", "TASK single point of a capacitor in VASP (214 atoms): 1,335 s on 32 vCPUs (AMD EPYC).", "r²SCAN+rVV10 band edges and Berry phase of a crystal that repeats the film's middle in VASP (12 atoms): 112 s on 32 vCPUs (AMD EPYC)."]}